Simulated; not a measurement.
{"formula": "Ni3IrSi2", "space_group": "Pmc2_1", "property": "Bader charges", "method": {"name": "r²SCAN, with Bader's analysis of the density", "program": "our DFT code", "known_error": "In our tests on over 100 crystals, our DFT code's and VASP's mean charges of an element differed by 0.01 e in the median, and by about 0.3 e at most, in perchlorates, where our DFT code's match a calculation with all the electrons."}, "notes": ["Sites are numbered by element in the order of the structure's list, and are given only where an element's atoms differ by 0.05 e or more.", "A Bader charge is not an oxidation state: in a salt it's usually smaller, and in an alloy it also counts how the atoms share the space.", "Our own script averages the atoms' charges, and gives any maximum of the density on a bond between two like atoms of a non-metal or metalloid to those atoms.", "Electrons between the atoms, as in an electride, count as an atom's unless the density has a maximum there.", "The values leave out spin–orbit coupling."], "values": {"mean_charges_e": {"Ni": -0.22, "Ir": -0.99, "Si": 0.83}, "charges_of_unlike_sites_e": {"Ni1": 0.04, "Ni2": -0.28, "Ni3": -0.42, "Si1": 0.91, "Si2": 0.75}, "mean_basin_volumes_Å3": {"Ni": 11.0, "Ir": 17.4, "Si": 9.5}}, "structure": {"cell": {"a": 3.64, "b": 6.907, "c": 5.519}, "sites": [["Ni", "2a", 0, 0.0705, 0], ["Ni", "2a", 0, 0.3009, 0.3968], ["Ni", "2b", 0.5, 0.1877, 0.6908], ["Ir", "2b", 0.5, 0.4262, 0.0794], ["Si", "2a", 0, 0.3742, 0.7948], ["Si", "2b", 0.5, 0.119, 0.29]], "relaxed_in": "r²SCAN", "starting_structure": "a calculated one from the Alexandria database"}, "ground_state": {"method": "r²SCAN", "program": "our DFT code", "energy_above_hull_meV_per_atom": 0, "magnetic_order": "none"}, "run_times": {"this_property": ["Our DFT code, r²SCAN single point with Bader charges (12 atoms, 660 k-points): 2.0 min on 4 vCPUs (AMD EPYC)."]}}